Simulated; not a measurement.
{"formula": "Sr3Fe2TeO9", "space_group": "P-3c1", "property": "band gap and magnetic moments under pressure", "method": {"name": "r²SCAN+U (U = 2.5 eV on Fe), from cells of slightly less and more volume with the shape and atoms relaxed, at 0 K", "program": "dft", "known_error": "In our tests of r²SCAN on nine mostly stiff crystals without moments, the gap's dE/d ln V was on average 1.0 eV from the measured one and its dE/dP 7 meV per GPa, though a soft crystal's error per GPa can be many times that, and those tests say nothing of a magnet's slopes."}, "notes": ["The slopes leave out spin–orbit coupling, which can change them.", "The remaining notes are on the crystal's structure and ground state.", "In our tests on oxides, the gap in r²SCAN with a U missed measured ones by 0.5 eV on average, and was about as often too wide as too narrow.", "r²SCAN+U can choose the wrong magnetic order, or give one to a crystal that really has none."], "caution": "Some of these results are doubtful; see the notes after them.", "values": {"gap_slope_with_pressure_meV_per_GPa": null, "gap_slope_with_log_volume_eV": null, "least_direct_gap_slope_with_log_volume_eV": null, "log_moment_slope_with_log_volume": 0.02, "hydrostatic_bulk_modulus_GPa": 149}, "structure": {"cell": {"a": 5.596, "c": 13.686}, "sites": [["Sr", "2a", 0, 0, 0.25], ["Sr", "4d", "1/3", "2/3", 0.0886], ["Fe", "4d", "1/3", "2/3", 0.3246], ["Te", "2b", 0, 0, 0], ["O", "6f", 0.4642, 0, 0.25], ["O", "12g", 0.1238, 0.3227, 0.9197]], "relaxed_in": "r²SCAN+U (U = 2.5 eV on Fe)", "starting_structure": "a calculated one from the Open Quantum Materials Database"}, "ground_state": {"method": "r²SCAN+U", "program": "dft", "energy_above_hull_meV_per_atom": 0, "band_gap_eV": 3.05, "band_gap_with_spin_orbit_eV": 3.04, "magnetic_order": "antiferromagnetic"}, "notes_on_the_results": {"notes": ["With 2% less and more volume (steps of 0.02 in ln V), and the shape and atoms relaxed, in the same magnetic order, the pressure changes by +3.14 and −2.83 GPa, which is a bulk modulus of 149 GPa. Each 1% of volume changes a by 0.33% and c by 0.34%.", "The r²SCAN+U gap changes by +41 meV when squeezed and by −53 meV when stretched. Those make no single slope. The squeezed side alone gives a dE/d ln V of −2.03 eV and the stretched side −2.67, and neither counts as a result.", "The least direct gap changes by +41 meV when squeezed and by −53 meV when stretched. Those make no single slope. The squeezed side alone gives a dE/d ln V of −2.03 eV and the stretched side −2.67, and neither counts as a result.", "The integral of the spin density's size, which is 0.60 μB per atom, changes by −0.06% when squeezed and by +0.04% when stretched, so d ln m/d ln V is 0.02.", "Its elastic constants didn't settle whether the structure is mechanically stable, and these results are for it with its symmetry kept."]}, "run_times": {"this_property": ["r²SCAN+U relaxation in a fixed cell, 5 runs (30 atoms, 144 k-points, spin-polarised): from 30 s (2 steps) to 1.7 min (5 steps) on 16 vCPUs, summing to 4.9 min.", "r²SCAN+U single point with band energies, 3 runs (30 atoms, 144 k-points, spin-polarised): from 56 s (bands at 43 k-points) to 72 s (bands at 37 k-points) on 16 vCPUs (Intel Xeon), summing to 3.3 min.", "Together these used 2.2 vCPU-hours."]}}